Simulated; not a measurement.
{"formula": "C22H12F8N6NiO2", "space_group": "P-1", "property": "orbital make-up of the electronic states", "method": {"name": "r²SCAN+rVV10, with Löwdin's projections of the states", "program": "our DFT code", "known_error": "In our tests on 61 crystals, our DFT code and VASP agreed within 0.05 eV on a centre and 1 point on a share nine times in ten, but another choice of orbitals often changes a share by 10 to 60% of itself, and typically moves a centre by 0.1 eV, or by 0.3 for an early metal's d and 0.7 for a metal's p."}, "notes": ["Our DFT code projects the states on free atoms' orbitals, made orthogonal by Löwdin's method, and our own script averages over energy, so counts and shares are approximate.", "A shell's centre is the mean energy of the middle 80% of its filled states, over all its element's atoms, and its marks are the means around their 10% and 90% points. Its count includes its share of the bonds, so a formally empty shell has one too.", "Energies are from the valence-band top, and states are counted down to −12 eV. A shell may have gaps between its marks, so its centre is a mean and needn't be a level. Weight in a distant band can pull a mark far out, and the centre too.", "The shares of the highest filled and the lowest empty state are means over any states that are degenerate with them. Those within 0.3 eV can differ, since a flatter band nearby can outweigh that state.", "The rest of the states lies in shells that aren't named, such as most elements' outer s, or in no orbital, as between the atoms. Most metals' empty p shells aren't projected on, so their neighbours' counts and shares take in part of that weight."], "caution": "Some of these results are doubtful; see the notes after them.", "values": {"filled_shells": {"Ni 3d": {"electrons_per_atom": 8.5, "centre_eV": -1.15, "lower_mark_eV": -4.3, "upper_mark_eV": -0.1}, "C 2p": {"electrons_per_atom": 2.3, "centre_eV": -5.97, "lower_mark_eV": -10.1, "upper_mark_eV": -2.1}, "O 2p": {"electrons_per_atom": 4.6, "centre_eV": -4.3, "lower_mark_eV": -7.7, "upper_mark_eV": -1.4}, "N 2p": {"electrons_per_atom": 3.8, "centre_eV": -4.73, "lower_mark_eV": -9.7, "upper_mark_eV": -1.5}, "H 1s": {"electrons_per_atom": 0.7, "centre_eV": -5.55, "lower_mark_eV": -10.8, "upper_mark_eV": -3.1}, "F 2p": {"electrons_per_atom": 5.1, "centre_eV": -7.04, "lower_mark_eV": -10.0, "upper_mark_eV": -4.2}}, "shares_within_0.3_eV_of_the_valence_band_top_percent": {"Ni 3d": 74, "N 2p": 12, "C 2p": 6, "O 2p": 2, "F 2p": 1, "the rest": 5}, "shares_within_0.3_eV_of_the_conduction_band_bottom_percent": {"C 2p": 64, "N 2p": 16, "O 2p": 13, "F 2p": 3, "Ni 3d": 2, "the rest": 2}, "shares_of_the_highest_filled_state_percent": {"Ni 3d": 60, "N 2p": 25, "C 2p": 8, "O 2p": 4, "F 2p": 1, "the rest": 1}, "shares_of_the_lowest_empty_state_percent": {"C 2p": 67, "O 2p": 14, "N 2p": 13, "F 2p": 3, "H 1s": 1, "the rest": 3}}, "structure": {"cell": {"a": 5.52, "b": 8.794, "c": 11.018, "alpha": 101.29, "beta": 103.35, "gamma": 101.65}, "sites": [["Ni", "1a", 0, 0, 0], ["C", "2i", 0.0085, 0.9641, 0.2552], ["C", "2i", 0.0882, 0.8793, 0.3571], ["C", "2i", 0.1428, 0.2485, 0.6399], ["C", "2i", 0.2331, 0.8651, 0.8055], ["C", "2i", 0.2634, 0.4341, 0.2064], ["C", "2i", 0.3464, 0.3829, 0.099], ["C", "2i", 0.3459, 0.3867, 0.3186], ["C", "2i", 0.3663, 0.7871, 0.9864], ["C", "2i", 0.3974, 0.7581, 0.7784], ["C", "2i", 0.4846, 0.7116, 0.6728], ["C", "2i", 0.4824, 0.7111, 0.8908], ["O", "2i", 0.4034, 0.7707, 0.0963], ["N", "2i", 0.0719, 0.9339, 0.1488], ["N", "2i", 0.1362, 0.9324, 0.7176], ["N", "2i", 0.2129, 0.8785, 0.9294], ["H", "2i", 0.0815, 0.3099, 0.5662], ["H", "2i", 0.1653, 0.967, 0.4508], ["H", "2i", 0.1896, 0.8575, 0.1484], ["H", "2i", 0.2405, 0.8242, 0.3382], ["H", "2i", 0.2251, 0.3358, 0.7333], ["H", "2i", 0.2936, 0.1939, 0.6178], ["F", "2i", 0.0951, 0.5227, 0.2011], ["F", "2i", 0.2489, 0.4207, 0.9906], ["F", "2i", 0.2532, 0.4327, 0.4168], ["F", "2i", 0.4223, 0.7588, 0.5651]], "relaxed_in": "r²SCAN+rVV10", "starting_structure": "a measured one from the Crystallography Open Database"}, "ground_state": {"method": "r²SCAN+rVV10", "program": "our DFT code", "energy_above_hull_meV_per_atom": 315, "magnetic_order": "none"}, "notes_on_the_results": {"notes": ["What a shell has below the lowest energy that is counted, as in the 2s bands of N, O and F, is left out, so its count can be short. That limit may run through a band here, so the marks and centres of C 2p, H 1s and F 2p may depend on it.", "The remaining notes are on the crystal's structure and ground state.", "Its volume ends 5% smaller than in the measured structure from which it began. The calculation leaves out thermal and zero-point expansion.", "In our tests on crystals of molecules, so narrow a gap in r²SCAN+rVV10 was typically 40 to 50% narrower than HSE06's."]}, "run_times": {"this_property": ["Our DFT code, r²SCAN+rVV10 single point with density of states (51 atoms, 45 k-points, 462-point k-mesh for the density of states): 4.5 min on 16 vCPUs (Intel Xeon)."]}}